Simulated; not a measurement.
{"formula": "RbCuScCl6", "space_group": "C2", "property": "refractive index and optical absorption", "method": {"name": "r²SCAN+rVV10 by independent particles, moved to HSE06's gap, without excitons, local fields, phonons or spin–orbit coupling", "program": "dft", "known_error": "We have no test on magnets, and in our tests on 54 other crystals with direct gaps over 1.2 eV, it missed the refractive index measured below the gap by 3% on average."}, "notes": ["The onsets share the error of HSE06's gap. In our tests on 44 magnetic insulators of 3d metals, HSE06 missed the measured gap, mostly an edge of absorption, by 0.7 eV on average, and was usually too wide.", "Coordinates of k are in the reciprocal axes of the conventional cell.", "The remaining notes are on the crystal's structure and ground state.", "Without a U, the gap in r²SCAN+rVV10 of a compound with moments on an open d shell can be several times too narrow.", "r²SCAN+rVV10 can choose the wrong magnetic order, or give one to a crystal that really has none."], "caution": "Some of these results are doubtful; see the notes after them.", "values": {"refractive_index_at_long_wavelengths": 1.71, "electronic_permittivity": 2.93, "refractive_index_at_589_nm": 1.75, "refractive_index_at_589_nm_by_polarisation": {"at 41° from c": 1.67, "at 47° from a": 1.78, "along b": 1.8}, "birefringence_at_long_wavelengths": 0.105, "birefringence_at_589_nm": 0.128, "abbe_number": 23, "onset_of_direct_absorption_at_1_per_μm_eV": 3.17, "onset_above_band_gap_eV": 0.29, "onset_of_direct_absorption_at_10_per_μm_eV": 3.85, "direct_absorption_at_589_nm_per_μm": 0, "efficiency_of_an_ideal_solar_cell_0.5_μm_thick_by_direct_absorption_percent": 1.1}, "structure": {"cell": {"a": 6.722, "b": 10.563, "c": 7.168, "beta": 95.26}, "sites": [["Rb", "2a", 0, 0, 0], ["Cu", "2b", 0, 0.3034, 0.5], ["Sc", "2b", 0, 0.6491, 0.5], ["Cl", "4c", 0.12, 0.4599, 0.6997], ["Cl", "4c", 0.1766, 0.783, 0.7315], ["Cl", "4c", 0.186, 0.1526, 0.6692]], "relaxed_in": "r²SCAN+rVV10", "starting_structure": "a calculated one from the Alexandria database"}, "ground_state": {"method": "r²SCAN+rVV10", "program": "dft", "energy_above_hull_meV_per_atom": 42, "magnetic_order": "ferromagnetic", "kind_of_order_is_decided_in_this_method": false}, "notes_on_the_results": {"notes": ["Every transition is moved up by 1.92 eV, which makes the least direct gap 3.17 eV, as in HSE06. The band gap in HSE06 is 2.88 eV, and without a phonon or the flip of a spin nothing is absorbed between the two.", "The transition across r²SCAN+rVV10's least direct gap, at the zone-boundary point k = (0, 1, 0.5), is weak: its Kane energy 2|p|²/m is 0.03 eV, as a mean over polarisations. No transition at that point up to 3.0 eV higher has a mean Kane energy of 1 eV.", "Some polarisation reaches 1 per μm at 3.17 eV, and at 3.25 eV all of them do, a spread of 0.08 eV. The first polarisation lies at 19° from a and the last at 27° from c, 86° apart.", "Up to 10 eV, the mean ε₂, smoothed by 0.1 eV, has peaks of 0.87 at 4.6 eV, 2.3 at 7.0 eV and 3.1 at 8.9 eV.", "Sunlight (AM1.5G) offers 2.6 mA/cm² above the band gap of 2.88 eV, of which a film 500 nm thick on a mirror, with no reflection at its front, absorbs 0.5 by direct transitions. With only the radiative loss of a perfect absorber with that gap, a film's efficiency would be 1.1%. That is as uncertain as the absorption near the edge.", "The shift exceeds the gap that it corrects, so the strength of the absorption near the edge is uncertain. Where that absorption is strong, the index is uncertain too, even at long wavelengths. In a magnet one shift for all transitions is crude, and those within an ion's own shell, which colour many such crystals, are missing.", "The remaining notes are on the crystal's structure and ground state.", "The magnetic order is undecided, since the lowest states are too close to rank with confidence."]}, "run_times": {"this_property": ["HSE06 single point with band energies (9 atoms, 30 k-points, bands at 4 k-points, spin-polarised): 52 s on 16 vCPUs (Intel Xeon).", "r²SCAN+rVV10 single point with independent-particle optics (9 atoms, 180 k-points, 92 bands, k·p interpolation between the k-points, spin-polarised): 25 s on 16 vCPUs (AMD EPYC).", "r²SCAN+rVV10 single point with independent-particle optics (9 atoms, 180 k-points, 1 k-point for the optics, 20 empty bands, spin-polarised): 45 s on 16 vCPUs (Intel Xeon).", "Together these used 33 vCPU-minutes."]}}